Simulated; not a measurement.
{"formula": "YAcBi2O6", "space_group": "R3", "property": "effective masses", "method": {"name": "r²SCAN without spin–orbit coupling or phonons, as the bare bands' conductivity masses, averaged over each edge's carriers at 300 K", "program": "The DFT code and BoltzTraP2 26.3.1", "known_error": "Without spin–orbit coupling, masses in compounds of Tl, Pb, Bi, Po or At can be far off, and in our tests on two lead chalcogenides were about four times the measured ones or more."}, "notes": ["A carrier's mass is the harmonic mean over directions.", "The distance to the next band is the least at one k-point, among the states within 0.1 eV of the edge.", "Spin–orbit coupling on its heavy atoms can change the masses markedly.", "Coordinates of k are in the reciprocal axes of the conventional cell.", "The remaining notes are on the crystal's structure and ground state.", "With spin–orbit coupling a gap in r²SCAN is usually too narrow, so it needn't be nearer the real one than the gap without."], "values": {"electron_mass_mₑ": 1.0, "electron_masses_by_direction_mₑ": {"in the ab plane": 1.2, "along c": 0.79}, "electron_density_of_states_mass_mₑ": 2.4, "effective_density_of_conduction_states_at_300_K_per_cm3": 9.3e+19, "conduction_bottom_at": "zone-boundary point k = (0, 0.5, 1)", "distance_to_the_next_conduction_band_eV": 0.4, "hole_mass_mₑ": 2.9, "hole_masses_by_direction_mₑ": {"in the ab plane": 2.0, "along c": 38}, "hole_density_of_states_mass_mₑ": 9.7, "effective_density_of_valence_states_at_300_K_per_cm3": 7.5e+20, "valence_top_at": "near k = (0.35, 0.34, 0.24)", "distance_to_the_next_valence_band_eV": 0.11}, "structure": {"cell": {"a": 6.263, "c": 14.949}, "sites": [["Y", "3a", 0, 0, 0], ["Bi", "3a", 0, 0, 0.214], ["Bi", "3a", 0, 0, 0.7111], ["Ac", "3a", 0, 0, 0.4855], ["O", "9b", 0.0392, 0.2933, 0.6159], ["O", "9b", 0.0778, 0.6688, 0.7811]], "relaxed_in": "r²SCAN", "starting_structure": "a calculated one from the Alexandria database"}, "ground_state": {"method": "r²SCAN", "program": "dft", "energy_above_hull_meV_per_atom": 109, "magnetic_order": "none"}, "notes_on_the_results": {"notes": ["The remaining notes are on the crystal's structure and ground state.", "Without spin–orbit coupling, a wide gap in r²SCAN of an oxide of Bi is typically within about 10% of the measured edge of absorption."]}, "run_times": {"this_property": ["r²SCAN single point with band energies, 2 runs (10 atoms, 4×4×4 k-mesh): 15 s (bands at 1 k-point) and 36 s (bands at 60 k-points) on 4 vCPUs (Intel Xeon).", "r²SCAN single point with band energies, 4 runs (10 atoms, 4×4×4 k-mesh): from 21 s (bands at 284 k-points) to 54 s (bands at 320 k-points) on 16 vCPUs (Intel Xeon), summing to 2.3 min.", "BoltzTraP2, band interpolation and Boltzmann transport (10 atoms, 4 bands, 563 irreducible k-points): 6 s on 4 vCPUs (Intel Xeon).", "Together these used 40 vCPU-minutes."]}}